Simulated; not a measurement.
{"formula": "Pd2Au6Al", "space_group": "C2/m", "property": "plasma frequency and Fermi velocity", "method": {"name": "r²SCAN", "program": "The DFT code and BoltzTraP2 26.3.1", "known_error": "In our tests on 28 metals, its plasma frequencies missed the measured ones by 13% in the median and were mostly too high, most of all in the magnets Fe and FeSn, at 1.7 and 2.6 times the measured."}, "notes": ["BoltzTraP2 interpolated the bands from 8124 irreducible k-points. The sums over the Fermi surface are at 300 K, without spin–orbit coupling. The plasma frequency is Drude's, unscreened. All electrons are taken to have one mean free path λ, which isn't calculated. Correlations that make electrons heavier are left out."], "structure": {"cell": {"a": 14.281, "b": 2.955, "c": 7.159, "beta": 99.77}, "sites": [["Pd", "4i", 0.4523, 0, 0.7164], ["Au", "4i", 0.1049, 0, 0.6257], ["Au", "4i", 0.2211, 0, 0.3239], ["Au", "4i", 0.3437, 0, 0.0222], ["Al", "2a", 0, 0, 0]], "relaxed_in": "r²SCAN", "starting_structure": "a calculated one from the Alexandria database"}, "values": {"plasma_frequency_eV": 6.59, "rms_fermi_velocity_1e5_m_per_s": 9.54, "resistivity_times_mean_free_path_1e-16_ohm_m2": 11.3, "lowest_plasma_frequency_eV": 6.43, "highest_plasma_frequency_eV": 6.81, "resistivity_times_mean_free_path_along_best_axis_1e-16_ohm_m2": 10.5, "resistivity_times_mean_free_path_along_worst_axis_1e-16_ohm_m2": 12.1}, "ground_state": {"method": "r²SCAN", "program": "dft", "energy_above_hull_meV_per_atom": 49, "magnetic_order": "none"}, "notes_on_the_results": {"notes": ["The plasma frequency is 6.81 eV at 23° from the normal to the ab plane, 6.54 along b and 6.43 along [10−1], with a root mean square of 6.59. On their own k-mesh, these sums have 0.30 states per eV and atom at the Fermi level.", "The resistivity times λ is 10.5 × 10⁻¹⁶ Ω m² along b, 11.4 at 11° from [101] and 12.1 at 26° from [10−1], with a harmonic mean of 11.3."]}, "run_times": {"this_property": ["r²SCAN single point with band energies, 19 runs (9 atoms, 360 k-points): from 12 s (bands at 157 k-points) to 33 s (bands at 1,015 k-points) on 16 vCPUs (AMD EPYC), summing to 7.0 min.", "BoltzTraP2, band interpolation and Boltzmann transport, 4 runs (9 atoms, 7 bands): from 11 s (414 irreducible k-points) to 42 s (2,953 irreducible k-points) on 4 vCPUs (Intel Xeon), summing to 83 s.", "BoltzTraP2, band interpolation and Boltzmann transport (9 atoms, 7 bands, 8,124 irreducible k-points): 3.3 min on 32 vCPUs (AMD EPYC).", "Together these used 3.7 vCPU-hours."]}}